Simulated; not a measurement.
{"film": "amorphous In–Ga–Zn oxide (In:Ga:Zn = 3:1:1)", "defect": "an oxygen vacancy", "series": "Oxygen vacancies in amorphous In–Ga–Zn oxide (In:Ga:Zn = 3:1:1), from site to site", "method": "Plane-wave PAW DFT in our DFT code, at the one k-point (¼, ¼, ¼) and at the film's own fixed lattice. r²SCAN found the structures, with the middle of a smooth cutoff at 330 eV in the searches and then at 540 eV. HSE06, DD-PBE0 and HISS are single points at those structures, at 510 eV. DD-PBE0 has 1/ε∞ = 0.26 of exact exchange, by the film's calculated ε∞, and HISS is a double range-separated hybrid. An even number of electrons was relaxed without spin, and then tested for a lower magnetic state in r²SCAN, but in the hybrids only at saddles with a narrow gap. \"HSE06, relaxed\" is no single point, but has each structure converged again in HSE06. At each charge DFT relaxed starting structures about the site, and for a full shell that stayed there a learned potential proposed more. The lowest form at the site was taken, which needn't be the lowest in the cell. Where hops were searched, it then settled, step by step, into any lower minimum that it reaches with its electrons kept, either over less than 0.2 eV or, if that minimum is no hop away, by a way no higher than its lowest hop. Values are for the settled form unless they say otherwise. A vacancy lies at that O site of the perfect film which is left over when all O are matched to those by the least movement, so it can move while trapped electrons stay on some of the same metals. An ionised one often settles at another site, and its main level then includes that move. Annealing, which wasn't done, would let an ionised one find lower sites and the glass close up further about it, and so raise its levels. A formation energy has the Fermi level at the conduction edge, counts O from ½O₂ and H from ½H₂ at rest, and has Kumagai and Oba's correction for a charge's images. A level (q/q′) is the Fermi level at which those charges tie. Levels are counted from the same method's conduction edge in the perfect cell, with its atoms at rest, so a negative one is in the gap and a positive one in the band. That edge is at Γ, from a 2×2×2 mesh. Electrons that spread over more than a quarter of the atoms are the band's, and give no value. Atoms' shares and charges, lengths and harmonic wavenumbers are r²SCAN's. A free energy adds the ideal gas and three modes for each atom that comes or goes, and no other change in the film's vibrations or edges. To see whether the glass itself had relaxed, each full shell's form was undone, with any missing O put back in the best of up to 25 holes. A form one hop away wasn't, and may include such a gain. It's the end of one of the lowest few hops, and others may end lower. In, Ga and Zn count as bonded to O within 2.65, 2.35 and 2.5 Å, and to H within 2.45, 2.2 and 2.25. A bond to O is broken or made if it passes that by 0.15 Å on both sides. Coordinates are in Å from the O, the vacant site, the H or the middle of two H.", "film's_making": "The film is modelled by 8 cubic, periodic and stoichiometric cells of 168 atoms, with no surface and no hydrogen of their own. A learned potential cooled each from a melt, at 10 K/ps from 1,900 to 700 K, at no pressure. r²SCAN relaxed the cells to zero pressure, though a cube keeps a shear stress of about 1 GPa, and aged them: it put a vacancy (neutral, and +2) or a proton at each O, or a hydride beside each metal atom, relaxed, undid that and relaxed again, and kept any form that was over 0.04 eV lower with no O–O or metal–metal bond. A wider search can still find lower ones. A sputtered or ALD film isn't made so, and its structure may differ.", "known_errors": "At 34 sites r²SCAN's search was repeated with twice the effort and another seed. Of their 60 forms, 49 kept their energy within 0.05 eV. Seven came out lower, by up to 0.4 eV (about 30% of r²SCAN's gap), and four higher, by up to 0.75. Forms in five compositions were relaxed again in cells eight times as large, in r²SCAN at the lower cutoff and with no new search. Some bare vacancies then gave their electrons to the band, and fell by 0.4 to 1.5 eV (30% of r²SCAN's gap or more), so the small cell can hold forms that a film wouldn't. They were all three neutral ones whose filled level lay within 0.3 eV of the conduction edge, three of 13 from there to 0.7, and seven of nine at +1 within 0.6, but none of 13 deeper forms. With electrons kept at the defect, 39 levels moved by 0.05 eV (root mean square; 4% of that gap), and 81 formation energies by 0.06, but 20 others, in which more than five atoms move over 0.5 Å, by 0.18 (15%). At the same structures, 16 r²SCAN levels differed in VASP by 0.04 eV, and 40 formation energies by 0.07 (root mean squares; 3 and 5% of the gap). From each method's conduction edge, 29 levels lay on average 0.57 eV higher in r²SCAN than in the RPA with G₀W₀'s edge, and 0.40 higher in HSE06 (19 and 14% of G₀W₀'s gap). DD-PBE0's and HISS's differed from the RPA's by 2 and 5% of it (root mean squares), though their gaps are 17% wider. Where the ionised vacancy barely stays at its site, how far it settles depends on the search. ", "lab_check": "We found no measured thermodynamic level or formation energy of this defect in an amorphous film, so those and their trends with composition are unchecked. In crystalline ZnO, each method makes the vacancy deep, with no stable +1 charge, as is observed. Its filled level's depth there was 32% (1.0 eV) less than its absorption peak's energy in HSE06, which misses our bar of 0.8 eV, and 9 to 11% less in DD-PBE0 and HISS. With no bar set, 53 neutral vacancies' filled levels in amorphous InGaZnO₄ were compared with the mean optical depths of states in two sorts of transistor, which were put down to vacancies only by comparison with DFT. On average HSE06's were 17 and 31% too shallow, DD-PBE0's 36 and 13% too deep, and HISS's within 15%. HSE06's gap of amorphous InGaZnO₄ is 21% under measured ones, and DD-PBE0's and HISS's are 8 to 9% over.", "cell": {"atoms": "In42 Ga14 Zn14 O98", "side_Å": 13.01, "film's_density_g/cm³": 6.27}, "site": "cell 1, site 112 (In2Ga), an O that was chosen at random, apart from its cell's others", "that_O_in_the_perfect_film": {"its_metals_(and_how_many_O_each_has)": "Ga at 1.83 Å (4 O), In at 2.11 Å (6 O), In at 2.13 Å (5 O)", "Bader_charge_e": -1.28, "electron's_potential_energy_over_the_mean_at_O_eV": 0.11, "atoms_within_3.5_Å_xyz": "O 0.00 0.00 0.00; Ga -0.36 0.59 -1.70; In 1.44 0.86 1.27; In -1.79 -1.04 0.50; O -2.04 -0.26 -1.53; O 2.42 -1.10 1.35; O 2.64 1.31 -0.44; O 0.41 0.11 3.02; O -0.20 2.41 -1.86; O 1.83 -2.22 -1.14; O -0.43 -2.69 1.54; O -2.51 0.18 2.00; O 0.05 -0.23 -3.34; O 1.18 3.05 1.23"}, "cell's_gap_eV": {"r²SCAN": 1.2, "HSE06": 2.21, "DD-PBE0": 3.0, "HISS": 3.12, "HSE06, relaxed": 2.32}, "calculated_static_permittivity_in_the_correction": 13.9, "charges": [{"charge": "+2", "starting_structures": "28", "film's_change": {"furthest_move": "O by 1.27 Å", "move_over_0.5_Å": "11 O and 1 Zn", "bonds_broken": "2 In–O and 4 Zn–O", "bonds_made": "2 In–O, 1 Ga–O and 1 Zn–O"}, "atoms_within_3.5_Å_xyz": "O -1.54 -0.21 -1.03; Ga 0.00 0.71 -1.78; O -0.11 0.14 2.02; In -1.71 -0.95 0.98; O 1.52 1.32 -0.89; In 1.62 0.95 1.19; O 1.63 -1.63 -0.92; O 2.70 -0.92 1.34; O -0.46 -2.75 1.49; O -0.77 2.34 -2.24; O 0.11 -0.37 -3.32; In 1.57 -2.98 0.67", "formation_energy_eV": {"r²SCAN": 2.38, "HSE06": 2.64, "DD-PBE0": 3.36, "HISS": 3.78, "HSE06, relaxed": 2.67}, "of_which_the_images'_correction_in_r²SCAN_eV": 0.42}, {"charge": "+1", "starting_structures": "3, of which 2 gave electrons to the conduction band", "trapped_electrons": {"of_the_highest_filled_level": "Ga with 3 O has 26% (and gains 0.41 e)"}, "film's_change": {"furthest_move": "In by 0.54 Å", "move_over_0.5_Å": "1 In and 1 O", "bonds_broken": "2 In–O", "bonds_made": "1 In–O"}, "trapped_electrons'_Kohn–Sham_level_eV": {"r²SCAN": -0.17, "HSE06": -0.52, "DD-PBE0": -1.21, "HISS": -0.93, "HSE06, relaxed": -0.7}, "formation_energy_eV": {"r²SCAN": 3.7, "HSE06": 3.75, "DD-PBE0": 4.13, "HISS": 4.54, "HSE06, relaxed": 3.75}, "of_which_the_images'_correction_in_r²SCAN_eV": 0.12}, {"charge": "0", "starting_structures": "31, of which 9 gave electrons to the conduction band", "trapped_electrons": {"of_the_highest_filled_level": "Ga with 3 O has 26% (and gains 0.77 e), In with 5 O has 11% (and gains 0.31 e)", "closest_of_those_metals": "Ga–In at 2.96 Å, against 3.49 in the perfect film"}, "film's_change": {"furthest_move": "In by 0.62 Å", "move_over_0.5_Å": "1 In", "bonds_broken": "1 In–O", "bonds_made": "1 In–O"}, "atoms_within_3.5_Å_xyz": "Ga -0.08 0.57 -1.46; In 1.33 0.83 1.13; O -1.90 -0.06 -1.34; In -2.40 -1.02 0.41; O 2.37 -1.09 1.32; O 0.36 0.10 2.91; O 2.73 1.21 -0.45; O 1.82 -2.18 -1.14; O -0.08 2.46 -1.83; O -0.42 -2.76 1.58; O -2.53 0.20 2.03; O 0.05 -0.21 -3.29; O 1.19 3.04 1.16", "trapped_electrons'_Kohn–Sham_level_eV": {"r²SCAN": -0.25, "HSE06": -0.72, "DD-PBE0": -1.42, "HISS": -1.13, "HSE06, relaxed": -0.85}, "formation_energy_eV": {"r²SCAN": 3.89, "HSE06": 3.74, "DD-PBE0": 3.78, "HISS": 4.25, "HSE06, relaxed": 3.73}}], "level_(+2/0)_from_the_conduction_edge_eV": {"r²SCAN": 0.75, "HSE06": 0.55, "DD-PBE0": 0.21, "HISS": 0.23, "HSE06, relaxed": 0.53}, "stable_charge_at_the_conduction_edge,_before_any_hop": {"r²SCAN": "+2", "HSE06": "+2", "DD-PBE0": "+2", "HISS": "+2", "HSE06, relaxed": "+2"}, "those_methods_agree_on_it": true, "levels_with_every_charge_at_the_chosen_site_eV": {"(+2/+1)": {"r²SCAN": 1.32, "HSE06": 1.1, "DD-PBE0": 0.77, "HISS": 0.76, "HSE06, relaxed": 1.07}, "(+1/0)": {"r²SCAN": 0.19, "HSE06": -0.01, "DD-PBE0": -0.35, "HISS": -0.29, "HSE06, relaxed": -0.02}}, "correlation_energy_U_there,_the_second_electron's_level_less_the_first's_eV": {"r²SCAN": -1.13, "HSE06": -1.11, "DD-PBE0": -1.12, "HISS": -1.04, "HSE06, relaxed": -1.09}, "notes": ["At charge +2, the film doesn't go back once the defect is undone, but in r²SCAN stays 0.56 eV over where it began.", "At charge +1, in r²SCAN and HSE06, the highest filled level lies over the conduction edge or within 0.6 eV of it, so in a larger cell the band may take its electrons.", "At charge 0, in r²SCAN, the highest filled level lies over the conduction edge or within 0.3 eV of it, so in a larger cell the band may take its electrons.", "At charge 0, r²SCAN's search found a way under 0.2 eV high on which it gives electrons to the conduction band."], "note_on_the_runs": "A run of rough relaxations has up to four, with the time of all and the steps of the longest.", "run_times": ["rough r²SCAN relaxations of a search, in our DFT code, 34 runs (167 to 168 atoms): 60 to 680 s each on 8 vCPUs (AMD EPYC, Intel Xeon).", "relaxations with a learned potential, and not DFT, 2 runs (167 atoms): 6 s each on one shared H100.", "r²SCAN relaxation and single point, in our DFT code, 4 runs (167 to 168 atoms): 272 to 364 s each on 8 vCPUs (AMD EPYC).", "single points in HSE06, DD-PBE0, HISS, with the search for lower states, in our DFT code, 4 runs (167 to 168 atoms): 37 to 91 s each on one H200.", "HSE06 relaxation and single point, in our DFT code, 4 runs (167 to 168 atoms): 21 to 46 s each on one H200.", "the molecule O₂ in each method, in our DFT code (2 atoms): 46 s on one H200.", "r²SCAN force constants by finite differences, in our DFT code (168 atoms): 281 s on 8 vCPUs (AMD EPYC).", "r²SCAN relaxation and single point, in our DFT code (168 atoms): 18 s on one H200.", "single points in r²SCAN, HSE06, DD-PBE0, HISS, with the search for lower states, in our DFT code (168 atoms): 128 s on one H200.", "single points in HSE06, with the search for lower states, in our DFT code (168 atoms): 41 s on one H200."]}